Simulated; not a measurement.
{"material": "amorphous Si₆₈Mg₃₂ oxynitride with 48% N", "nominal_atomic_percent": {"Mg": 13.59, "N": 27.62, "O": 29.92, "Si": 28.88}, "how_its_cells_were_made": "The learned potential PET-MAD-S 1.6 cooled 6 melts of about 101 atoms (starting temperature 3800 to 4400 K) at 83 to 97 K/ps, with its pressure corrected to DFT's, to 45% of their starting temperature, and then to 300 K in a few ps. VASP, in r²SCAN+rVV10 without spin, then relaxed each glass's atoms and volume at 0 K. Springs kept the hot anions from pairing. So fast a quench leaves more disorder than a real glass has, and the composition may really crystallise or unmix.", "cell": "Number 6 of 6. One cell's values scatter about the glass's.", "atoms_in_the_cell": {"Mg": 14, "N": 28, "O": 30, "Si": 29}, "structure": {"method": "A learned potential's quench, last relaxed in r²SCAN+rVV10 by our DFT code.", "cubic_cell_side_angstrom": 10.596, "positions_angstrom": {"Mg": [[1.21, 0.41, 2.68], [5.9, 2.98, 10.55], [2.84, 1.66, 8.45], [3.33, 9.69, 0.21], [4.89, 4.04, 3.51], [2.49, 7.44, 6.04], [4.95, 1.0, 5.47], [4.59, 8.69, 7.79], [10.22, 6.25, 4.92], [8.95, 8.33, 8.96], [3.18, 6.38, 10.32], [3.98, 1.4, 2.52], [9.75, 9.44, 1.17], [7.94, 2.9, 4.85]], "N": [[10.09, 8.32, 5.08], [1.34, 3.33, 8.31], [6.23, 8.92, 1.86], [8.84, 5.64, 3.58], [7.14, 7.38, 10.35], [3.83, 7.77, 2.99], [1.52, 6.88, 4.2], [7.73, 2.03, 0.35], [3.09, 1.19, 6.37], [0.58, 0.44, 6.53], [3.06, 4.31, 10.52], [10.09, 1.29, 1.76], [8.18, 9.88, 10.41], [7.11, 1.06, 8.55], [2.25, 9.53, 4.62], [9.76, 1.11, 8.9], [5.33, 9.61, 9.83], [4.99, 10.35, 3.84], [8.83, 6.3, 8.76], [2.07, 8.13, 10.07], [9.85, 7.54, 0.39], [3.31, 4.96, 2.74], [2.6, 5.69, 7.41], [6.5, 4.36, 4.61], [2.58, 9.11, 7.35], [0.03, 9.14, 8.46], [8.55, 10.06, 6.78], [2.16, 2.37, 1.81]], "O": [[6.15, 4.78, 10.02], [0.49, 9.17, 2.61], [7.53, 9.28, 4.32], [8.28, 3.14, 2.75], [0.88, 5.69, 9.87], [5.57, 10.39, 7.22], [1.28, 1.66, 4.34], [2.22, 0.08, 9.46], [6.25, 6.36, 2.86], [9.3, 3.7, 8.68], [0.44, 3.09, 10.48], [7.06, 6.59, 5.51], [4.75, 3.01, 1.68], [8.59, 5.12, 0.86], [3.93, 2.44, 4.28], [7.38, 0.7, 2.69], [6.85, 1.46, 5.74], [4.62, 1.68, 9.29], [9.59, 0.29, 4.4], [0.02, 4.04, 2.2], [9.68, 2.64, 5.61], [1.98, 3.73, 5.68], [4.72, 6.71, 8.88], [4.45, 7.28, 6.42], [3.06, 10.27, 2.1], [10.55, 5.19, 6.77], [1.75, 6.64, 1.48], [4.83, 6.8, 0.73], [5.35, 4.87, 7.1], [7.98, 4.54, 6.78]], "Si": [[1.49, 4.52, 7.01], [9.09, 4.57, 2.32], [2.57, 6.45, 2.91], [5.57, 0.44, 8.9], [8.4, 1.72, 1.85], [8.24, 0.91, 9.82], [1.66, 9.23, 8.82], [6.54, 9.99, 3.2], [6.62, 5.1, 6.13], [0.82, 8.48, 4.05], [5.86, 6.3, 10.09], [5.3, 7.48, 2.17], [2.16, 10.33, 6.23], [6.73, 9.04, 0.17], [4.23, 6.01, 7.4], [2.58, 2.32, 5.18], [0.53, 2.63, 1.54], [9.16, 5.04, 7.79], [10.5, 1.36, 5.25], [3.21, 3.75, 1.52], [3.59, 9.41, 3.47], [0.85, 7.13, 0.19], [7.18, 0.48, 6.97], [1.58, 4.23, 9.83], [10.42, 2.63, 8.94], [8.94, 9.53, 5.12], [8.66, 6.41, 10.46], [7.25, 5.84, 4.02], [10.06, 10.47, 7.68]]}}, "density": {"method": "The volume that VASP's r²SCAN+rVV10 gave after the learned potential's quench.", "known_error": "It was 4% from the measured density (root mean square) in 45 oxide glasses and dense films.", "g_per_cm3": 2.83}, "thermal_conductivity": {"method": "Calculated by the harmonic theory of Allen and Feldman, in r²SCAN+rVV10 without spin, by our plane-wave PAW DFT code. That relaxed the cell's atoms again at its volume, to 0.003 eV/Å, and found its force constants by perturbation theory, at 500 eV and Γ. They were interpolated to 4×4×4 wavevectors, with the long-ranged forces of the Born charges. A mode's diffusivity sums its couplings to the others by the heat flux, and we gave that sum's delta function a Gaussian's standard deviation of 1.5 meV, which is four spacings of the lower half of the modes. The modes have Bose–Einstein statistics, and the structure is frozen at every temperature. Anharmonicity, the long free paths of sound waves, any electrons' heat and a film's interfaces are left out.", "known_error": "It usually reads low, and it failed its check on films. For about 55 bulk oxide glasses at room temperature, it gave a median 0.8 of the measured value, and 0.65 to 1.1 for eight in ten. About a quarter of those were measured as diffusivities, which we multiplied by our own heat capacities. For 19 oxide and nitride films the median was 0.8 too, but that range was 0.5 to 1.6, and it predicted the changes between one laboratory's films no better than assuming none. In–Zn and In–Ga–Zn oxides read 0.45 to 0.75, and no oxide of Hf or Zr could be checked. Other temperatures are nearly unchecked, and the cold values can be much lower still, as Si₃N₄'s was at 100 K.", "cautions": ["Some of these results are doubtful; see the notes after them."], "at_300_k_w_per_m_k": 1.17, "along_x_y_and_z_at_300_k_w_per_m_k": [1.29, 1.06, 1.15], "by_temperature_w_per_m_k": {"100 K": 0.49, "150 K": 0.748, "200 K": 0.934, "250 K": 1.07, "300 K": 1.17, "400 K": 1.3, "500 K": 1.38, "600 K": 1.43}, "notes_on_the_results": {"cautions": ["In this cell, halving or doubling the Gaussian changes the value at 100 K by 11%."]}}, "dielectric_response": {"method": "Perturbation theory in r²SCAN+rVV10 by our DFT code, on a shifted 2×2×2 mesh, with the ions' part from the harmonic modes at Γ. One soft mode can dominate that part in a cell.", "known_error": "These weren't themselves checked against measurements. In 356 oxide cells both constants were a median 2% above those of a method in VASP, whose static constant erred by about 25% against measured oxides. That one was 1.6 to 1.8 times too high for five of nine films with much La or Zr, and only 0.4 to 0.6 of the four highest measured constants, those of Nb₂O₅, SrTa₂O₆, LaLuO₃ and a bismuth borate.", "electronic_dielectric_constant": 3.17, "static_dielectric_constant": 7.44, "mean_born_charges_e": {"Mg": 2.05, "N": -2.22, "O": -1.88, "Si": 3.1}}, "run_times": ["r²SCAN+rVV10 relaxation, perturbation theory with a field and Allen–Feldman sums in our DFT code (101 atoms): 333 s on 16 vCPUs (AMD EPYC)."]}